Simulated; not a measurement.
{"formula": "AgMnP2Se6", "space_group": "C2", "property": "orbital make-up of the electronic states", "method": {"name": "r²SCAN+rVV10, with Löwdin's projections of the states", "program": "our DFT code", "known_error": "In our tests on 61 crystals, our DFT code and VASP agreed within 0.05 eV on a centre and 1 point on a share nine times in ten, but another choice of orbitals often changes a share by 10 to 60% of itself, and typically moves a centre by 0.1 eV, or by 0.3 for an early metal's d and 0.7 for a metal's p."}, "notes": ["Our DFT code projects the states on free atoms' orbitals, made orthogonal by Löwdin's method, and our own script averages over energy, so counts and shares are approximate.", "A shell's centre is the mean energy of the middle 80% of its filled states, over all its element's atoms, and its marks are the means around their 10% and 90% points. Its count includes its share of the bonds, so a formally empty shell has one too.", "Energies are from the Fermi level, and states are counted down to −12 eV, or −17 for P 3p and Se 4p. A shell may have gaps between its marks, so its centre is a mean and needn't be a level. Weight in a distant band can pull a mark far out, and the centre too.", "Densities of states are of both spins, and are converged to about 5%, except beside narrow peaks and in dips. Those at the Fermi level are averaged over about 0.1 eV, so beside a steep edge they take in its tail.", "The rest of the states lies in shells that aren't named, such as most elements' outer s, or in no orbital, as between the atoms. Most metals' empty p shells aren't projected on, so their neighbours' counts and shares take in part of that weight.", "These states are calculated without spin–orbit coupling, which would split Se 4p.", "The remaining notes are on the crystal's structure and ground state.", "Without a U, r²SCAN+rVV10 can turn an insulating sulfide or selenide with moments into a metal, as r²SCAN did GaV₄S₈ in our tests, though most such metals had no gap in HSE06 either.", "r²SCAN+rVV10 can give a metal moments that are too large, or that the real one lacks, and can choose the wrong order."], "values": {"filled_shells": {"Ag 4d": {"electrons_per_atom": 9.8, "centre_eV": -3.62, "lower_mark_eV": -4.4, "upper_mark_eV": -1.9}, "Mn 3d": {"electrons_per_atom": 5.3, "centre_eV": -3.33, "lower_mark_eV": -4.4, "upper_mark_eV": -1.4}, "P 3p": {"electrons_per_atom": 3.0, "centre_eV": null, "lower_mark_eV": null, "upper_mark_eV": -2.8}, "Se 4p": {"electrons_per_atom": 4.5, "centre_eV": -3.12, "lower_mark_eV": -6.4, "upper_mark_eV": -0.9}}, "states_at_the_fermi_level_per_eV_per_atom": 0.39, "mean_states_per_eV_per_atom_in_ranges_from_the_fermi_level": {"−1.5 to 0 eV": 0.44, "−0.3 to 0 eV": 0.31, "0 to 0.3 eV": 0.33, "0 to 1.5 eV": 0.077}, "shares_at_the_fermi_level_percent": {"Se 4p": 74, "Mn 3d": 16, "Ag 4d": 6, "P 3p": 1, "the rest": 3}, "states_at_the_fermi_level_per_eV_per_atom_of_its_element": {"Ag 4d": 0.23, "Mn 3d": 0.61, "P 3p": 0.022, "Se 4p": 0.48}}, "structure": {"cell": {"a": 6.338, "b": 11.036, "c": 7.018, "beta": 106.5}, "sites": [["Ag", "2a", 0, 0, 0], ["Mn", "2a", 0, 0.3327, 0], ["P", "4c", 0.0527, 0.6657, 0.1658], ["Se", "4c", 0.2269, 0.4946, 0.2576], ["Se", "4c", 0.2347, 0.3254, 0.7474], ["Se", "4c", 0.2491, 0.1791, 0.2548]], "relaxed_in": "r²SCAN+rVV10", "starting_structure": "a calculated one, made by putting other elements into a structure from the Materials Project or the Crystallography Open Database and relaxing it with the learned potential PET-OMat"}, "ground_state": {"method": "r²SCAN+rVV10", "program": "our DFT code", "energy_above_hull_meV_per_atom": 0, "magnetic_order": "ferromagnetic"}, "notes_on_the_results": {"notes": ["Part of P 3p lies far down, among the s bands, which pull its lower mark down to −13.8 eV, and can pull its centre too, which comes out at −7.01 eV, so neither is given as a value.", "Within 1.5 eV of the Fermi level the density of states, per eV and atom and averaged over about 0.1 eV, is highest (0.74) at −0.60 eV. It stays above half of that from −0.93 to −0.38 eV. Unaveraged, it is under 0.002, as in a gap or a very light band, from about +0.27 to +1.42 eV."]}, "run_times": {"this_property": ["Our DFT code, r²SCAN+rVV10 single point with density of states (10 atoms, 294 k-points, 1,690-point k-mesh for the density of states, spin-polarised): 3.0 min on 16 vCPUs (AMD EPYC)."]}}